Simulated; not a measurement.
{"formula": "NiPd3", "space_group": "Cmcm", "property": "magnetic ground state among collinear orders", "method": {"name": "r²SCAN", "program": "dft", "known_error": "On metals of V to Ni other than oxides and halides in our tests, it told rightly whether a magnet has a net moment or is an antiferromagnet in 82 of 96, made strong magnets' net moments 14% too large on average, and gave moments to 13 of 22 that have no magnetic order. Its competing phases and elements may have used any of our builds. Put on one zero, their energies agreed within 0.13 meV per atom in nine of ten, but about one magnetic run in fifty ended in another state."}, "notes": ["The moments are spins alone, and a site's is that within a sphere whose radius is about 0.4 of its atom's shortest bond.", "A label such as Pd1 counts that element's sites, in the structure's order.", "Moments that are too large can reverse the polarisation's sign, as they do in iron.", "In our tests r²SCAN made most magnetic metals' net moments too large, a few by over half. A weak moment can be several times too large, and even a large one may not be real."], "caution": "Some of these results are doubtful; see the notes after them.", "structure": {"cell": {"a": 7.533, "b": 7.823, "c": 3.832}, "sites": [["Ni", "4c", 0, 0.1268, 0.25], ["Pd", "4c", 0, 0.6244, 0.25], ["Pd", "8g", 0.238, 0.877, 0.25]], "relaxed_in": "r²SCAN", "starting_structure": "a calculated one from the Alexandria database"}, "values": {"magnetic_order": "ferromagnetic", "kind_of_order_is_decided_in_this_method": true, "net_moment_μB_per_formula_unit": 1.95, "magnetisation_T": 0.4, "site_moments_μB": {"Ni": 1.19, "Pd1": 0.22, "Pd2": 0.32}, "spin_polarisation_at_fermi_level_percent": -80, "list_of_orders_from_another_structure_or_filling": [{"order": "parallel spins", "energy_meV_per_magnetic_atom": 0}, {"order": "spins opposed in none of the Ni–Ni pairs at 2.72 Å, half at 4.67 Å and none at 6.14 Å", "energy_meV_per_magnetic_atom": 4.3}, {"order": "spins opposed in none of the Ni–Ni pairs at 2.72 Å, half at 4.67 Å and all at 6.14 Å", "energy_meV_per_magnetic_atom": 17.1}, {"order": "spins opposed in all of the Ni–Ni pairs at 2.72 Å, all at 4.67 Å and all at 6.14 Å", "energy_meV_per_magnetic_atom": 31}]}, "ground_state": {"method": "r²SCAN", "program": "dft", "energy_above_hull_meV_per_atom": 32}, "notes_on_the_results": {"notes": ["By their coarse meshes of k-points, the list's energies can be several meV off.", "The runs in the list of orders had another structure, spin state or filling of the orbitals than the ground state, so their energies don't measure the coupling of its spins.", "The polarisation is averaged over about 0.1 eV, and is negative since it favours the minority spin.", "The crystal lies 32 meV per atom above another structure of this formula, one built by analogy with a form of NiPdPt₂, in space group P4/mmm.", "This is the lowest state found from 12 collinear starts. The list's distances and energies, per Ni, are from rougher runs with fewer k-points, on the structure to which parallel spins first relaxed. With the two compared states relaxed and with the full k-points, the best other state of short period (spins opposed in none of the pairs at 2.72 Å, half at 4.67 Å and all at 6.14 Å) lies 46 meV per Ni higher. An order that turns over less often, as with two layers up and two down, or unevenly, as with one spin in four, lies closer to parallel spins, at +27 meV per Ni with the full k-points, but isn't counted as the best other state. The list leaves out further states, from +46 up.", "Parallel spins gain 37 meV per Ni by a distortion that changes the crystal's symmetry, to which an opposed order led.", "A distortion to a lower symmetry shifts atoms by up to 0.02 Å, which is averaged out in the structure that is given.", "Another order, which lay 17.1 meV per Ni above parallel spins in the rougher runs, has no final run on this state's structure. So their lead may be smaller."]}}